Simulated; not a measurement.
{"material": "amorphous La₆₀Ta₄₀ oxide", "nominal_atomic_percent": {"La": 20.69, "O": 65.52, "Ta": 13.79}, "how_its_cells_were_made": "The learned potential PET-MAD-S 1.6 cooled 6 melts of about 99 atoms (starting temperature 4200 to 4400 K) at 91 to 97 K/ps, with its pressure corrected to DFT's, to 45% of their starting temperature, and then to 300 K in a few ps. VASP, in r²SCAN+rVV10 without spin, then relaxed each glass's atoms and volume at 0 K. Springs kept the hot anions from pairing. So fast a quench leaves more disorder than a real glass has, and the composition may really crystallise or unmix.", "cell": "Number 3 of 6. One cell's values scatter about the glass's.", "atoms_in_the_cell": {"La": 20, "O": 65, "Ta": 14}, "structure": {"method": "A learned potential's quench, last relaxed in r²SCAN+rVV10 by our DFT code.", "cubic_cell_side_angstrom": 11.557, "positions_angstrom": {"La": [[11.53, 3.36, 4.36], [9.23, 3.9, 8.24], [9.67, 7.81, 6.72], [10.05, 2.47, 0.75], [4.45, 8.63, 7.95], [3.49, 0.23, 10.54], [5.15, 1.37, 3.08], [1.04, 2.79, 9.08], [3.68, 5.23, 10.55], [6.29, 0.95, 6.68], [4.41, 5.15, 2.88], [10.83, 6.17, 10.46], [10.2, 9.32, 1.17], [0.2, 10.52, 9.12], [5.61, 8.24, 0.28], [2.3, 7.13, 5.07], [7.11, 4.89, 0.53], [2.29, 10.1, 2.21], [6.44, 5.85, 5.82], [8.74, 11.5, 3.8]], "O": [[3.59, 3.0, 2.61], [1.81, 6.79, 11.52], [6.88, 0.06, 2.17], [2.42, 7.56, 2.6], [2.69, 2.85, 11.03], [11.09, 6.9, 1.32], [10.78, 3.75, 10.37], [11.12, 0.77, 4.8], [0.27, 11.06, 6.8], [8.16, 5.89, 7.48], [1.54, 5.19, 9.35], [10.23, 9.53, 5.13], [8.35, 4.33, 5.02], [7.94, 7.54, 5.04], [2.75, 7.19, 7.42], [10.77, 5.82, 8.12], [3.87, 7.59, 10.1], [8.44, 5.29, 10.02], [7.89, 2.09, 11.3], [0.95, 9.49, 0.17], [7.56, 9.8, 0.06], [4.82, 6.04, 0.93], [9.31, 0.2, 1.14], [0.55, 2.61, 1.97], [8.87, 4.2, 1.89], [5.57, 3.57, 10.51], [5.68, 0.8, 11.5], [7.26, 2.58, 8.32], [0.77, 7.88, 9.33], [2.81, 0.78, 1.35], [3.57, 9.54, 0.27], [2.23, 4.72, 1.29], [10.83, 2.85, 6.61], [2.63, 9.85, 9.26], [5.79, 6.68, 7.9], [4.72, 2.37, 5.59], [4.01, 5.09, 5.3], [3.11, 3.15, 7.88], [0.93, 5.5, 3.56], [1.95, 2.57, 5.09], [4.7, 8.03, 5.43], [4.11, 10.83, 3.64], [9.52, 2.24, 3.28], [8.7, 9.21, 2.91], [7.58, 0.02, 9.73], [4.75, 10.55, 6.48], [6.51, 6.01, 3.46], [6.18, 6.37, 10.49], [7.7, 7.18, 1.35], [1.35, 0.73, 9.98], [5.85, 8.73, 2.99], [8.98, 7.79, 9.41], [1.84, 9.5, 4.69], [7.13, 1.82, 4.3], [9.95, 10.02, 10.51], [6.29, 3.5, 2.47], [6.79, 10.66, 4.91], [1.55, 4.93, 6.47], [6.68, 8.75, 9.23], [0.34, 7.43, 6.34], [9.23, 9.97, 7.88], [10.58, 1.16, 8.6], [0.02, 10.46, 2.91], [5.11, 1.03, 8.9], [8.71, 0.75, 6.28]], "Ta": [[3.23, 3.47, 6.07], [7.99, 3.37, 3.5], [7.44, 7.77, 3.15], [1.11, 6.24, 7.78], [7.35, 6.73, 9.09], [7.51, 0.11, 0.42], [10.47, 0.98, 6.74], [8.35, 9.83, 9.5], [6.37, 2.01, 9.92], [2.29, 2.63, 1.3], [1.25, 6.3, 1.85], [5.16, 9.78, 4.78], [0.21, 10.44, 4.86], [2.22, 8.48, 10.63]]}}, "density": {"method": "The volume that VASP's r²SCAN+rVV10 gave after the learned potential's quench.", "known_error": "It was 4% from the measured density (root mean square) in 45 oxide glasses and dense films.", "g_per_cm3": 6.83}, "thermal_conductivity": {"method": "Calculated by the harmonic theory of Allen and Feldman, in r²SCAN+rVV10 without spin, by our plane-wave PAW DFT code. That relaxed the cell's atoms again at its volume, to 0.003 eV/Å, and found its force constants by perturbation theory, at 500 eV and Γ. They were interpolated to 4×4×4 wavevectors, with the long-ranged forces of the Born charges. A mode's diffusivity sums its couplings to the others by the heat flux, and we gave that sum's delta function a Gaussian's standard deviation of 0.92 meV, which is four spacings of the lower half of the modes. The modes have Bose–Einstein statistics, and the structure is frozen at every temperature. Anharmonicity, the long free paths of sound waves, any electrons' heat and a film's interfaces are left out.", "known_error": "It usually reads low, and it failed its check on films. For about 55 bulk oxide glasses at room temperature, it gave a median 0.8 of the measured value, and 0.65 to 1.1 for eight in ten. About a quarter of those were measured as diffusivities, which we multiplied by our own heat capacities. For 19 oxide and nitride films the median was 0.8 too, but that range was 0.5 to 1.6, and it predicted the changes between one laboratory's films no better than assuming none. In–Zn and In–Ga–Zn oxides read 0.45 to 0.75, and no oxide of Hf or Zr could be checked. Other temperatures are nearly unchecked, and the cold values can be much lower still, as Si₃N₄'s was at 100 K.", "at_300_k_w_per_m_k": 0.624, "along_x_y_and_z_at_300_k_w_per_m_k": [0.583, 0.62, 0.668], "by_temperature_w_per_m_k": {"100 K": 0.352, "150 K": 0.456, "200 K": 0.531, "250 K": 0.585, "300 K": 0.624, "400 K": 0.672, "500 K": 0.699, "600 K": 0.716}}, "dielectric_response": {"method": "Perturbation theory in r²SCAN+rVV10 by our DFT code, on a shifted 2×2×2 mesh, with the ions' part from the harmonic modes at Γ. One soft mode can dominate that part in a cell.", "known_error": "These weren't themselves checked against measurements. In 356 oxide cells both constants were a median 2% above those of a method in VASP, whose static constant erred by about 25% against measured oxides. That one was 1.6 to 1.8 times too high for five of nine films with much La or Zr, and only 0.4 to 0.6 of the four highest measured constants, those of Nb₂O₅, SrTa₂O₆, LaLuO₃ and a bismuth borate.", "electronic_dielectric_constant": 4.02, "static_dielectric_constant": 19.8, "mean_born_charges_e": {"La": 4.25, "O": -2.42, "Ta": 5.18}}, "run_times": ["r²SCAN+rVV10 relaxation, perturbation theory with a field and Allen–Feldman sums in our DFT code (99 atoms): 702 s on 16 vCPUs (AMD EPYC)."]}